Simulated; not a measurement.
{"step": "Co(Me-amd)2* → Co(Me-amd)* + Me-amd*", "covered_by": "Si*, 22 in the cell, or 14.1 a nm²", "abbreviations": {"Me-amd": "N,N'-dimethylacetamidinate, C4H9N2"}, "face": "CoSi(100)", "about": "Part of a network of reactions for the thermal atomic layer deposition of CoSi on itself. The slab was cut from the crystal at rev-vdW-DF2's lattice (a = 4.419 Å), and is 7.5 Å thick, with its lowest 50% of atoms held and Co and Si outermost. In rev-vdW-DF2 it had the lowest surface energy, by only 1 to 3%, of 29 endings of 6 low-index faces that aren't polar, each in its smallest cell, at chemical potentials midway between those of the film's equilibria with its two neighbouring solids. In rev-vdW-DF2's tests of this slab with Cl, CO and an adatom, a finer k-mesh than the energies' moved an energy of adsorption by up to 0.008 eV (0.5%), a wider cell (where the site was the same) by 0.005 eV (0.3%), and more held layers by 0.01 eV (0.7%), where the percentages are of those energies' mean size. The clean slab has no moment in rev-vdW-DF2, but r²SCAN+rVV10 has a magnetic state that is 20 meV an atom lower, which isn't used.", "method": "Plane-wave PAW DFT in our DFT code. rev-vdW-DF2 made the structures and vibrations, from starts that learned potentials proposed, and r²SCAN+rVV10, optB88-vdW and RPBE are single points on those structures. optB88-vdW is close kin to rev-vdW-DF2, so their agreement shows little. RPBE has no dispersion, so it binds large fragments too weakly, to the slab and to each other. A star marks what is adsorbed. Energies are electronic, with no zero-point energy unless they say so. PET-MAD ran with D3 dispersion. The slab is Co64Si64, with its lowest 64 atoms held, in a cell of 1.56 nm² by 27.5 Å, with a dipole correction. Its k-mesh is 2×2 shifted for structures and 2×2 shifted for energies, which are extrapolated from a Gaussian smearing of 0.2 eV. Each energy had a search for lower electronic states. rev-vdW-DF2's also tested for a magnet, and the other methods have spin only where it found one. In a bond or a structure the slab's atoms are marked (s) and the layer's (l), and z is from the slab's highest atom under the layer alone. Atoms count as bonded within 1.22 times the sum of their covalent radii plus 0.1 Å, and hollows of different stacking aren't told apart. Wavenumbers are with the slab held still, so by the reduced mass the stretch of a bond to one of its atoms is too low, by up to about half where that atom is much the lighter. The layer is held still too, so the stretch of a heavy atom's bond to one of its light atoms can be several times too low. The layer serves as the surface. Its atoms stay near their places in the lowest arrangement found in which all touch the slab, and none of the slab's moves by over about 1.8 Å. Each energy is taken against that layer alone. Whatever the equation names is added to the whole layer. Whether such a layer would form, or last at a process's temperature, isn't tested here. Each reactant and product is at its lowest found, in a cell of its own with the whole layer.", "the_layer_alone_in_rev-vdW-DF2": {"copies_by_their_bonds": {"Si to 1 Co and 1 Si": 10, "Si to 2 Co and 2 Si": 4, "Si to 2 Co and 3 Si": 2, "Si to 1 Co": 2, "Si to 2 Co and 1 Si": 2, "Si to 1 Si": 2}, "contacts_of_bonding_length_between_copies": {"Si–Si": 30}}, "search": "The learned potential PET-MAD began 32 scans, and refined the lowest. Another search began from a low pose of Co(Me-amd)2* that DFT had relaxed. DFT tried only the lowest few paths, and a lower one may exist. Moves between sites are taken to be faster than the step.", "known_errors": ["Against 15 barriers of small molecules on Ru, Rh, Ir and NiAl, derived from measurements (three are those of functionals that match molecular beams, one of them RPBE), the mean absolute error was 0.41 eV (46% of the mean size) in rev-vdW-DF2, 0.50 (55%) in r²SCAN+rVV10, 0.35 (39%) in optB88-vdW and 0.16 (18%) in RPBE. On average rev-vdW-DF2 put the 7 from the gas 0.56 eV (77%) too low, the 5 splittings on the surface 0.29 eV (31%) too low and the 3 recombinations 0.28 eV (22%) too high. In rev-vdW-DF2, 29 differences between them of over 0.2 eV (0.87 on average) were 58% off, and 86% had the right sign. So rev-vdW-DF2 missed our pass mark (0.2 eV and 25%, with differences under 50% off and 85% right in sign). RPBE met it. Trends between faces are barely tested. No measured case had a halogen, a precursor or a large ligand, or was on Mo or a silicide.", "In all 26 whole reactions that were checked against tabulated enthalpies (of metal halides, carbonyls and RuO₄), all four methods put the way from the gaseous precursor to the film too far uphill, by a mean 1.6 to 1.9 eV a molecule (47% to 57% of the mean size). Their spread doesn't show this error, and how it's shared among the steps is unknown.", "That check is of clean faces. Among spectators only two values were checked, water's binding among O on Ru and CO's barrier to burning among O on Rh (with 0.44 of a layer, against the measured 0.5), and the mean absolute error was 0.18 eV (20% of the mean size) in rev-vdW-DF2, 0.33 (37%) in r²SCAN+rVV10, 0.18 (21%) in optB88-vdW and 0.27 (30%) in RPBE. These are too few for a pass.", "A lower arrangement may exist. A fragment that is no step's reactant has seldom had such a start.", "Of 161 random states and tops on covered faces, a search twice as long from another seed found one lower by over 0.1 eV for 29 (18%), by 1.12 eV at most, and only a higher one for 25. It found one for 1 of the 2 that had none.", "In 14 random cases with no spin in the narrower cells, VASP's r²SCAN+rVV10 gave the saddles' heights over their two ends within 0.008 eV of this program's on average (1.0% of their mean size), and 0.04 eV at worst."], "outcome": "The top is a saddle that was converged on DFT's forces, with a negative curvature along its mode. DFT relaxations from its two sides gave the structures before and after it. Those could stop at 0.05 eV/Å, so either may be a shelf and no true minimum. The saddle's mode hardly changes the reacting Co–N distance, so it's mainly another motion, such as a turn, a slide or an approach to the slab.", "top_above_the_reactants_eV": {"covered": {"rev-vdW-DF2": 1.17, "r²SCAN+rVV10": 1.23, "optB88-vdW": 1.26, "RPBE": 2.02, "range": "0.85 eV, 60% of their mean size (0.09 eV without RPBE)"}}, "top_above_the_free_molecule_eV": {"covered": {"rev-vdW-DF2": -2.84, "r²SCAN+rVV10": -2.61, "optB88-vdW": -2.93, "RPBE": -0.16, "range": "2.77 eV, 130% of their mean size (0.32 eV without RPBE)", "signs": "agree"}, "clean": {"rev-vdW-DF2": -3.29, "r²SCAN+rVV10": -3.35, "optB88-vdW": -3.32, "RPBE": -0.67}}, "rates": {"about": "By transition-state theory, at kT/h over the highest in free energy of the top and the two sides, with no tunnelling, diffusion or count of equivalent paths. Where two fragments meet, a constant is per site, and is to be multiplied by both coverages. The adsorbate's atoms vibrate harmonically on a rigid slab, with imaginary modes and those under 50 cm⁻¹ raised to that, which understates the entropy of what is loosely bound. They leave out the layer's own vibrations and the entropy of its arrangements. The products apart have no energy here, so no rise to them is counted.", "°C": [200, 300, 400], "forward": {"rev-vdW-DF2_zero_point_change_to_the_top_eV": -0.07, "rev-vdW-DF2_prefactor_over_the_top_at_300_°C_per_s": "1.3e+11", "log10_rate_constant_per_s": {"rev-vdW-DF2": [-0.6, 1.4, 2.9], "r²SCAN+rVV10": [-1.2, 0.9, 2.4], "optB88-vdW": [-1.5, 0.7, 2.2], "RPBE": [-9.7, -6.0, -3.5], "range": [9.1, 7.4, 6.4], "range_without_RPBE": [0.9, 0.7, 0.7]}}, "from_the_gas": {"about": "Of an ideal gas that is trapped at every collision, and then either leaves or takes this step, on 15 sites a nm².", "collisions_per_site_and_s_at_10_Pa": [5300.0, 4800.0, 4500.0], "log10_chance_per_collision": {"rev-vdW-DF2": [0.0, 0.0, 0.0], "r²SCAN+rVV10": [0.0, 0.0, 0.0], "optB88-vdW": [0.0, 0.0, 0.0], "RPBE": [-10.1, -10.3, -10.4], "range": [10.1, 10.3, 10.4], "range_without_RPBE": [0.0, 0.0, 0.0]}}}, "in_rev-vdW-DF2": {"apart": {"Co(Me-amd)2*": "Co to 3 Si; N to 1 Si (×2)"}, "along_the_path": {"before": {"eV_against_the_top_on_the_structures_mesh": -0.63, "parting_Co1–N21_Å": 1.94, "bonded": "Co to 2 Si; N to 1 Si (×3); C to 1 Si"}, "top": {"eV_against_the_top_on_the_structures_mesh": 0.0, "parting_Co1–N21_Å": 2.01, "bonded": "Co to 3 Si; N to 1 Si (×3); C to 1 Si"}, "after": {"eV_against_the_top_on_the_structures_mesh": -1.91, "parting_Co1–N21_Å": 3.89, "bonded": "Co to 4 Si; N to 1 Si (×3); C to 1 Si"}}, "at_the_top": {"bonds_to_the_slab_Å": {"Co1–Si(l)": [2.36, 2.41, 2.42], "N6–Si(l)": [1.88], "N21–Si(l)": [1.82], "C22–Si(l)": [1.98], "N27–Si(l)": [1.8]}, "own_bonds_Å": {"Co1–N6": 2.09, "C2–N6": 1.48, "N6–C7": 1.43, "C7–C8": 1.49, "Co1–N12": 2.04, "C7–N12": 1.29, "N12–C13": 1.46, "Co1–N21": 2.01, "C17–N21": 1.47, "N21–C22": 1.52, "C22–C23": 1.52, "C22–N27": 1.47, "N27–C28": 1.45}, "bader_charge_e": -2.21, "bader_charges_e": {"Co1": 0.38, "C2": 0.3, "N6": -1.33, "C7": 0.94, "C8": 0.0, "N12": -1.14, "C13": 0.32, "C17": 0.32, "N21": -1.31, "C22": 0.02, "C23": 0.02, "N27": -1.37, "C28": 0.35}, "work_function_eV": {"the_layer_alone": 4.49, "with_it": 3.33}, "moment_of_the_cell_μB": 0.69, "wavenumbers_cm-1": "97i 69 76 90 105 116 124 133 134 151 160 165 175 189 213 222 243 247 268 277 284 297 305 308 332 366 378 386 411 484 510 558 591 634 653 732 782 816 933 980 1013 1018 1031 1063 1072 1073 1081 1089 1094 1100 1116 1131 1136 1163 1200 1229 1343 1350 1379 1385 1388 1394 1403 1409 1414 1416 1424 1426 1431 1433 1437 1440 1447 1453 1611 2872 2889 2902 2906 2915 2918 2930 2959 2967 2970 2977 2979 2994 2999 3013 3031 3034 3041"}}, "notes": ["Each method takes the free molecule at its own lowest spin, with 1 unpaired electron in rev-vdW-DF2, but 3 in r²SCAN+rVV10. On the surface they all began from rev-vdW-DF2's spin, so one that favours another may bind it too weakly, by up to several tenths of an eV.", "On the clean face, the reactants are still whole on both sides of the saddle, so it only changes how they're bound. ", "The two faces' tops are bound in unlike ways, so their difference includes a change of path."], "doubts": ["Some of these results are doubtful; see the notes after them."], "notes_on_the_results": {"doubts": ["Co(Me-amd)2* moves an atom of the slab or the layer by 1.1 Å, so it doesn't simply lie on the face as that was cut.", "Co(Me-amd)2* on the clean face has a moment, but r²SCAN+rVV10 would make the whole slab a magnet. So that method ran without spin, and its energy includes rev-vdW-DF2's change with spin, of -0.06 eV.", "The top moves an atom of the slab or the layer by 0.81 Å, so it doesn't simply lie on the face as that was cut.", "The top has a moment, but r²SCAN+rVV10 would make the whole slab a magnet. So that method ran without spin, and its energy includes rev-vdW-DF2's change with spin, of -0.02 eV.", "The clean face's top has a moment, but r²SCAN+rVV10 would make the whole slab a magnet. So that method ran without spin, and its energy includes rev-vdW-DF2's change with spin, of -0.05 eV."]}, "run_times": ["a search for a fragment's layers with the learned potential PET-MAD (160 atoms): 7,965 s on 16 vCPUs (AMD EPYC).", "anneals by molecular dynamics, and relaxations with a learned potential, and not DFT (150 atoms): 121 s on one shared H100.", "relaxations with a learned potential, and not DFT (150 atoms): 2 s on one shared H100.", "rev-vdW-DF2 relaxation of a slab in our DFT code, 5 runs (150 atoms): 144 to 338 s each on 16 vCPUs (AMD EPYC, Intel Xeon).", "rev-vdW-DF2 single point on a slab in our DFT code, with a search for lower electronic states, 5 runs (150 to 181 atoms): 63 to 2,213 s each on 16 vCPUs (AMD EPYC, Intel Xeon).", "a search for a fragment's poses with the learned potential PET-MAD (181 atoms): 5,257 s on 16 vCPUs (Intel Xeon).", "a search for a step's saddles with the learned potential PET-MAD, 2 runs (181 atoms): 3,772 to 5,632 s each on 16 vCPUs (Intel Xeon).", "rev-vdW-DF2 search for a saddle and its ends in our DFT code, with the learned potential PET-MAD choosing the steps, 2 runs (181 atoms): 5,677 to 6,307 s each on 16 vCPUs (AMD EPYC, Intel Xeon).", "r²SCAN+rVV10 single point on a slab in our DFT code, with a search for lower electronic states, 2 runs (150 to 181 atoms): 326 to 338 s each on 16 vCPUs (AMD EPYC).", "optB88-vdW single point on a slab in our DFT code, with a search for lower electronic states, 2 runs (150 to 181 atoms): 79 to 4,900 s each on 16 vCPUs (AMD EPYC, Intel Xeon).", "RPBE single point on a slab in our DFT code, with a search for lower electronic states, 2 runs (150 to 181 atoms): 70 to 783 s each on 16 vCPUs (AMD EPYC).", "rev-vdW-DF2 relaxation of a held top in our DFT code, with the learned potential PET-MAD choosing the steps (181 atoms): 177 s on 16 vCPUs (AMD EPYC).", "rev-vdW-DF2 force constants of an adsorbate by finite differences in our DFT code, 6 runs (181 atoms): 1,229 to 2,641 s each on 16 vCPUs (AMD EPYC, Intel Xeon)."]}